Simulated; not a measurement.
{"formula": "VCrPt2", "space_group": "P4/mmm", "property": "electric field gradients and quadrupole couplings", "method": {"name": "r²SCAN", "program": "dft", "known_error": "These runs use the DFT code's usual PAW data, as the ground state did."}, "notes": ["The gradients are for atoms at rest. Vzz is the tensor's principal value of largest size. A coupling is the size of eQVzz/h, for the isotope's tabulated quadrupole moment Q (Stone, IAEA, INDC(NDS)-0833, 2021).", "Spin–orbit coupling is left out, which can move the gradients at and beside Pt. In our tests it moved some heavy elements' by next to nothing, and Bi's in Bi₂Se₃ by over half.", "We haven't compared a gradient at Pt with measurement, so the known error doesn't cover it.", "The gradients are those of the magnetic state, whose order, uneven filling of the orbitals or slight distortion can give a site a gradient or an asymmetry that the structure's symmetry forbids. Where it makes a site's atoms differ, the largest is given. An NQR line leaves out the hyperfine field of that order, which would split it.", "The remaining notes are on the crystal's structure and ground state.", "r²SCAN puts the magnetic metals Cr, Fe and Co too low in energy beside many of their compounds, so one that has been made can seem unstable, most of all where that element is among its competing phases.", "r²SCAN can give a metal moments that are too large, or that the real one lacks, and can choose the wrong order."], "caution": "Some of these results are doubtful; see the notes after them.", "values": {"sites": {"V": {"Vzz_1e21_V_per_m2": 1.9, "asymmetry": 0.0, "isotope": "51V", "quadrupole_coupling_size_MHz": 2.39, "highest_NQR_line_MHz": 0.512}, "Cr": {"Vzz_1e21_V_per_m2": 0.52, "asymmetry": 0.0, "isotope": "53Cr", "quadrupole_coupling_size_MHz": 1.9, "highest_NQR_line_MHz": 0.95}, "Pt": {"Vzz_1e21_V_per_m2": -1.08, "asymmetry": 0.8, "Vzz_axis": "at right angles to c"}}}, "structure": {"cell": {"a": 3.861, "c": 3.833}, "sites": [["V", "1a", 0, 0, 0], ["Cr", "1c", 0.5, 0.5, 0], ["Pt", "2e", 0, 0.5, 0.5]], "relaxed_in": "r²SCAN", "starting_structure": "a calculated one from the Open Quantum Materials Database"}, "ground_state": {"method": "r²SCAN", "program": "dft", "energy_above_hull_meV_per_atom": 35, "magnetic_order": "ferrimagnetic"}, "notes_on_the_results": {"notes": ["By Löwdin's projections in the DFT code, Pt's d orbitals hold 8.90 electrons, and dxy + dx²−y² − (dxz + dyz)/2 − dz² is +0.01, with z along the axis of Vzz. These counts move charge from anions to cations, so they compare only between sites with like neighbours, and to about 0.03 electron. A positive imbalance makes Vzz more positive, but uneven p orbitals, which aren't counted, often outweigh it.", "The gradient at Pt is what is left of large parts that cancel.", "At V and Cr, a coarser mesh of k-points may change the gradient by up to a quarter, or by 0.04 × 10²¹ V/m² where it is small."]}, "run_times": {"this_property": ["r²SCAN single point with electric field gradients (4 atoms, 17,640 k-points, spin-polarised): 1.7 min on 16 vCPUs (Intel Xeon).", "r²SCAN single point with electric field gradients on a coarser k-mesh as a check (4 atoms, 6,750 k-points, spin-polarised): 78 s on 4 vCPUs (Intel Xeon).", "r²SCAN single point (4 atoms, 3,456 k-points, spin-polarised): 84 s on 4 vCPUs (AMD EPYC).", "Together these used 38 vCPU-minutes."]}}